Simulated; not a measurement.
{"formula": "Th2N3H", "space_group": "P3m1", "property": "effective masses", "method": {"name": "r²SCAN without spin–orbit coupling or phonons, as the bare bands' conductivity masses, averaged over each edge's carriers at 300 K", "program": "The DFT code and BoltzTraP2 26.3.1", "known_error": "We have no test on the bands of thorium, whose masses depend strongly on the functional."}, "notes": ["A carrier's mass is the harmonic mean over directions.", "The distance to the next band is the least at one k-point, among the states within 0.1 eV of the edge.", "In reality an actinide's 5f bands are much changed by spin–orbit coupling and by correlation, which are left out, so the figures for any edge that is made of them are only a rough guide.", "The remaining notes are on the crystal's structure and ground state.", "The gap in r²SCAN is typically 20 to 30% too narrow, by our tests."], "values": {"electron_mass_mₑ": 0.69, "electron_masses_by_direction_mₑ": {"in the ab plane": 0.57, "along c": 1.2}, "electron_density_of_states_mass_mₑ": 0.7, "effective_density_of_conduction_states_at_300_K_per_cm3": 1.5e+19, "conduction_bottom_at": "Γ", "distance_to_the_next_conduction_band_eV": 1.31, "hole_mass_mₑ": 1.0, "hole_masses_by_direction_mₑ": {"in the ab plane": 0.73, "along c": 7.3}, "hole_density_of_states_mass_mₑ": 2.1, "effective_density_of_valence_states_at_300_K_per_cm3": 7.8e+19, "valence_top_at": "K", "distance_to_the_next_valence_band_eV": 0.6}, "structure": {"cell": {"a": 4.016, "c": 6.156}, "sites": [["Th", "1a", 0, 0, 0], ["Th", "1b", "1/3", "2/3", 0.4784], ["N", "1a", 0, 0, 0.3745], ["N", "1b", "1/3", "2/3", 0.0798], ["N", "1c", "2/3", "1/3", 0.7132], ["H", "1c", "2/3", "1/3", 0.8796]], "relaxed_in": "r²SCAN", "starting_structure": "a calculated one from the Materials Project"}, "ground_state": {"method": "r²SCAN", "program": "dft", "energy_above_hull_meV_per_atom": 24, "magnetic_order": "none"}, "run_times": {"this_property": ["r²SCAN single point with band energies, 5 runs (6 atoms, 144 k-points): from 9 s (bands at 80 k-points) to 22 s (bands at 320 k-points) on 4 vCPUs (Intel Xeon), summing to 80 s.", "BoltzTraP2, band interpolation and Boltzmann transport (6 atoms, 3 bands, 501 irreducible k-points): 10 s on 4 vCPUs (AMD EPYC).", "Together these used 6.0 vCPU-minutes."]}}